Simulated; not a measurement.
{"film": "amorphous In–Ga–Zn oxide (In:Ga:Zn = 10:1:1)", "defect": "two H in an oxygen vacancy", "method": "Plane-wave PAW DFT in VASP 6.6.1, with the potentials In_d, Ga_d_GW, Zn, O and H, at 450 eV, in a periodic amorphous cell of about 72 metal atoms, made self-consistent at the one k-point (¼, ¼, ¼). Each run begins with a rough one in PBEsol, which in a charged cell gives a BRMIX warning, as it starts from neutral atoms. Every run is a single point at a structure that r²SCAN relaxed in our DFT code, in a cell that a learned potential had quenched. A defect's structure is a minimum from a search about one site. It needn't be the lowest there, nor its charge the stable one. The cell has one defect for about 100 O, and a uniform background cancels any charge. Its O are matched to the perfect film's by the least movement, which also names any vacant site, and a distance from the defect is from the nearest of that site and its H. r²SCAN and LAK are meta-GGAs, and HSE06 is a screened hybrid. A quadrupole coupling, as NMR sees it, is C_Q = eQV_zz/h, where V_zz is the largest principal value in size of the electric field gradient at the nucleus, with the atoms at rest and no spin. η is that tensor's asymmetry, from 0 to 1, and near 1 the sign of C_Q means little. Q is 2.85783 for ²H, −25.58 for ¹⁷O, 772 for ¹¹⁵In, 107 for ⁷¹Ga and 122 for ⁶⁷Zn, in mb (Pyykkö, Mol. Phys. 116, 1328, 2018), the last good to 8%. The cores are frozen, so their polarisation is left out. The atoms described are any H, any hydroxyl's O, the nearest metal to any H on metal and, where electrons are trapped, the nearby metal or pair of metals whose spheres gain most s electrons in r²SCAN. Beside an H, those must also match the metals that hold the electrons in our DFT code. If that leaves no O or no metal, the most changed one is added, which is that within 4 Å whose 1s level the defect moves most, up or down. In, Ga and Zn count as bonded to O within 2.65, 2.35 and 2.5 Å, and to H within 2.45, 2.2 and 2.25, and H to O within 1.3.", "film's_making": "The film is modelled by 7 cubic, periodic and stoichiometric cells of 177 atoms, with no surface and no hydrogen of their own. A learned potential cooled each from a melt, at 30 K/ps from 1,900 to 700 K, at no pressure. Most compositions were cooled more slowly, but those like this one then tend to crystallise. 1 more of this film's cells was dropped for beginning to crystallise. r²SCAN relaxed the cells to zero pressure, though a cube keeps a shear stress of about 1 GPa, and aged them: it put a vacancy (neutral, and +2) or a proton at each O, or a hydride beside each metal atom, relaxed, undid that and relaxed again, and kept any form that was over 0.04 eV lower with no O–O or metal–metal bond. A wider search can still find lower ones. A sputtered or ALD film isn't made so, and its structure may differ.", "known_errors": "Against PySCF's r²SCAN with all electrons in 11 small molecules, the gradients at In, Ga and Zn were on average 10 to 12% too small with the usual potentials, and 2 to 4% with semicore ones, which free the next s and p shells. With either they were about 4% too small at O, and 3% too large at H. In four cells of amorphous InGaZnO₄, semicore potentials raised In's by 10%, Ga's by 9% and Zn's by 4%. No value here is corrected for that. In five defects' cells with the usual potentials, a cutoff of 600 eV or four k-points moved an element's in r²SCAN by under 1% on average. No larger cell was tried, and no second code has repeated a film.", "lab_check": "Against seven measured couplings of Zn, Ga and O in crystalline oxides and hydroxides, r²SCAN's median miss was 20%, which misses our bar of 15%, LAK's 20% and HSE06's 18%. r²SCAN's were 20 to 26% too small at three Ga, 43% at the one Zn, and up to 17% too large at three O. With semicore potentials, which we tried afterwards, its median miss was 18%. We found none at In or H, or in a film.", "series": "Quadrupole couplings: pairs of H in oxygen vacancies in amorphous In–Ga–Zn oxide (In:Ga:Zn = 10:1:1)", "cell": {"name": "cell 5, site 176", "atoms_with_no_defect": "In60 Ga6 Zn6 O105", "side_Å": 13.35, "film's_density_g/cm³": 6.57}, "charge": "+2", "hydrogen_is": "one H on metal and a hydroxyl", "metals_about_the_vacant_site_in_the_perfect_film": "In2Ga", "atoms_within_4_Å_of_the_defect_or_described_below,_by_their_numbers_in_this_cell,_xyz_in_Å": "the vacant site: 0.19 -0.01 0.29; H 176: 0.00 0.00 0.00; H 177: 0.98 -3.63 0.17; O 84: 0.42 -4.39 -0.04; Ga 63: 1.16 -0.48 -1.11; In 56: -1.67 -0.46 0.85; O 79: 2.64 -2.38 1.08; In 55: 1.62 1.33 1.55; O 132: 2.53 0.16 -0.06; O 133: 0.91 -2.16 -1.80; O 162: -0.70 -2.23 1.39; In 13: -0.43 -4.01 -1.97; In 43: 0.92 -6.15 1.18; O 94: -2.36 1.38 0.18; O 90: 0.76 0.53 -2.61; In 44: -1.66 -4.08 1.09; In 48: 1.01 -2.04 2.57; O 134: 0.93 0.00 3.07; O 74: -0.03 -4.97 2.63; O 154: -0.10 2.49 2.09; O 98: 2.96 -5.60 1.51; In 40: -1.34 3.13 0.39; O 129: -2.29 -3.66 -0.92; O 122: -2.26 -0.04 2.75; In 30: 3.93 -3.77 2.04; O 109: 1.13 -4.89 -3.12; In 57: 2.74 -3.42 -2.92; O 140: -3.39 -1.10 -0.19; O 143: 0.12 3.46 -1.08; O 171: 3.56 -5.23 -1.85; O 152: 0.70 6.16 -0.61; O 112: 2.61 2.86 0.61; O 146: 2.35 -3.09 3.71; In 24: -3.50 0.66 -1.43; In 8: 0.28 -1.21 -3.77; In 3: -0.96 1.11 3.94", "nuclei": [{"nucleus": "²H of atom 176", "is": "an H on metal", "neighbours_(and_how_many_O_each_metal_has)": "Ga at 1.68 Å (3 O), In at 1.93 Å (4 O); nearest O at 2.54 and 2.72 Å", "C_Q_MHz": {"r²SCAN": 0.074, "LAK": 0.077, "HSE06": 0.077}, "η": {"r²SCAN": 0.23, "LAK": 0.23, "HSE06": 0.24}}, {"nucleus": "²H of atom 177", "is": "a hydroxyl's H", "neighbours_(and_how_many_O_each_metal_has)": "nearest O at 0.974 and 2.27 Å; its O has In at 2.14 Å (6 O), In at 2.20 Å (5 O), In at 2.39 Å (6 O)", "C_Q_MHz": {"r²SCAN": 0.271, "LAK": 0.271, "HSE06": 0.272}, "η": {"r²SCAN": 0.04, "LAK": 0.04, "HSE06": 0.04}}, {"nucleus": "¹⁷O of atom 84", "is": "a hydroxyl's O", "neighbours_(and_how_many_O_each_metal_has)": "In at 2.14 Å (6 O), In at 2.20 Å (5 O), In at 2.39 Å (6 O); H at 0.974 Å", "from_the_defect_Å": 0.97, "in_the_perfect_film": "In at 2.06 Å (6 O), In at 2.08 Å (5 O), In at 2.11 Å (5 O)", "moved_from_there_Å": 0.36, "in_the_perfect_film_in_r²SCAN": {"C_Q_MHz": 4.0, "η": 0.36}, "C_Q_MHz": {"r²SCAN": -6.09, "LAK": -6.39, "HSE06": -6.05}, "η": {"r²SCAN": 0.6, "LAK": 0.51, "HSE06": 0.64}}, {"nucleus": "⁷¹Ga of atom 63", "is": "the nearest metal to an H on metal", "neighbours": "O at 1.83, 1.84 and 1.85 Å; H at 1.68 Å; nearest metal In at 2.89 Å", "from_the_defect_Å": 1.68, "in_the_perfect_film": "O at 1.84, 1.85, 1.85 and 1.89 Å; nearest metal In at 2.91 Å", "moved_from_there_Å": 0.12, "in_the_perfect_film_in_r²SCAN": {"C_Q_MHz": -15.9, "η": 0.13}, "C_Q_MHz": {"r²SCAN": 19.5, "LAK": 19.6, "HSE06": 20.8}, "η": {"r²SCAN": 0.86, "LAK": 0.85, "HSE06": 0.83}}], "other_atoms_within_4_Å": {"columns": "the atom (and its neighbours), its distance from the defect in Å, C_Q in MHz in the perfect film in r²SCAN, the same here in r²SCAN, LAK and HSE06, and η here in r²SCAN", "rows": ["In 56 (4 O and 1 H, was 5 O) 1.93 167 206 203 217 0.83", "O 79 (In3) 2.26 4.73 4.03 3.76 4.21 0.84", "In 55 (5 O, was 6 O) 2.32 208 -261 -259 -278 0.85", "O 132 (In3Ga) 2.38 -2.85 2.90 2.80 2.98 0.98", "O 133 (In3Ga) 2.46 -3.80 -4.01 -3.77 -4.17 0.50", "O 162 (In3, was In4) 2.51 2.42 5.40 5.02 5.64 0.16", "In 13 (6 O) 2.60 -194 -115 -113 -120 0.76", "In 43 (5 O) 2.72 302 234 230 249 0.83", "O 94 (In3) 2.74 3.35 4.27 3.83 4.56 0.49", "O 90 (In2Ga) 2.77 4.97 4.84 4.42 5.17 0.33", "In 44 (6 O, was 5 O) 2.84 147 -197 -197 -210 0.64", "In 48 (5 O) 2.87 -249 -255 -253 -269 0.36", "O 134 (In4) 2.88 -2.29 2.26 2.11 2.38 0.90", "O 74 (In4, was In3) 2.98 3.17 -1.95 -1.85 -2.06 0.66", "O 154 (In4) 3.09 -2.12 -1.73 -1.60 -1.84 0.72", "O 98 (In4) 3.09 1.76 1.98 1.82 2.09 0.27", "In 40 (5 O) 3.43 -159 -141 -140 -151 0.66", "O 129 (In3Zn) 3.45 -1.81 2.33 2.24 2.45 0.91", "O 122 (In3, was In4) 3.47 -1.32 2.33 2.08 2.53 0.69", "In 30 (6 O) 3.49 -219 -193 -191 -204 0.97", "O 109 (In4) 3.54 2.54 2.33 2.29 2.36 0.23", "In 57 (6 O) 3.56 136 159 156 166 0.85", "O 140 (In2GaZn) 3.57 3.62 3.31 3.11 3.49 0.39", "O 143 (In3Zn) 3.63 -4.46 -4.18 -3.92 -4.43 0.41", "O 171 (In4) 3.64 1.54 1.65 1.56 1.71 0.55", "O 152 (In3Zn) 3.65 -2.55 -3.22 -3.01 -3.43 0.66", "O 112 (In2Zn) 3.77 4.22 4.02 3.69 4.23 0.14", "O 146 (In4) 3.83 2.86 3.15 2.86 3.42 0.64", "In 24 (5 O) 3.84 200 225 221 236 0.54", "In 8 (5 O) 3.97 240 256 252 269 0.93", "In 3 (6 O) 3.98 -199 -227 -226 -241 0.78"]}, "run_times": ["r²SCAN ground state, with core levels and field gradients, in VASP, 2 runs (177 to 178 atoms): 754 to 831 s each on 16 vCPUs (AMD EPYC).", "LAK ground state, with core levels and field gradients, in VASP (178 atoms): 1,748 s on 16 vCPUs (Intel Xeon).", "HSE06 ground state, with core levels and field gradients, in VASP (178 atoms): 3,758 s on 16 vCPUs (AMD EPYC)."]}